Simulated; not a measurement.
{"formula": "Ti2AgAl", "space_group": "P4/mmm", "property": "Bader charges", "method": {"name": "r²SCAN, with Bader's analysis of the density", "program": "our DFT code", "known_error": "In our tests on over 100 crystals, our DFT code's and VASP's mean charges of an element differed by 0.01 e in the median, and by about 0.3 e at most, in perchlorates, where our DFT code's match a calculation with all the electrons."}, "notes": ["A Bader charge is not an oxidation state: in a salt it's usually smaller, and in an alloy it also counts how the atoms share the space.", "Our own script averages the atoms' charges, and gives any maximum of the density on a bond between two like atoms of a non-metal or metalloid to those atoms.", "Electrons between the atoms, as in an electride, count as an atom's unless the density has a maximum there.", "The remaining notes are on the crystal's structure and ground state.", "r²SCAN can give a metal moments that are too large, or that the real one lacks, and can choose the wrong order."], "caution": "The crystal's structure or ground state is in some doubt; see the notes after the results.", "structure": {"cell": {"a": 2.854, "c": 8.147}, "sites": [["Ti", "2g", 0, 0, 0.258], ["Ag", "1c", 0.5, 0.5, 0], ["Al", "1d", 0.5, 0.5, 0.5]], "relaxed_in": "r²SCAN", "starting_structure": "a calculated one from the Alexandria database"}, "values": {"mean_charges_e": {"Ti": 0.94, "Ag": -1.02, "Al": -0.86}, "mean_basin_volumes_Å3": {"Ti": 12.7, "Ag": 21.4, "Al": 19.5}}, "ground_state": {"method": "r²SCAN", "program": "our DFT code", "energy_above_hull_meV_per_atom": 51, "magnetic_order": "antiferromagnetic", "kind_of_order_is_decided_in_this_method": false}, "notes_on_the_results": {"notes": ["The remaining notes are on the crystal's structure and ground state.", "The magnetic order is undecided, since the lowest states are too close to rank with confidence."]}, "run_times": {"this_property": ["Our DFT code, r²SCAN single point with Bader charges (8 atoms, 1,568 k-points, spin-polarised): 45 s on 16 vCPUs (AMD EPYC)."]}}